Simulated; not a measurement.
{"formula": "KLiTcF6", "space_group": "P-31c", "property": "magnetic ground state among collinear orders", "method": {"name": "r²SCAN", "program": "dft", "known_error": "On insulators without a U in our tests, it told rightly whether a magnet has a net moment or is an antiferromagnet in 124 of 135, missed measured ordered moments by 0.4 μB on average, and gave an order to 9 of 22 that really have none. Its competing phases and elements may have used any of our builds. Put on one zero, their energies agreed within 0.13 meV per atom in nine of ten, but about one magnetic run in fifty ended in another state."}, "notes": ["The moments are spins alone, and a site's is that within a sphere whose radius is about 0.4 of its atom's shortest bond. That holds only a third to three quarters of a 4d or 5d ion's spin."], "caution": "Some of these results are doubtful; see the notes after them.", "values": {"magnetic_order": "ferromagnetic", "kind_of_order_is_decided_in_this_method": false, "net_moment_μB_per_formula_unit": 3.0, "magnetisation_T": 0.25, "site_moments_μB": {"Tc": 1.74, "F": 0.07}, "list_of_orders": [{"order": "spins opposed in none of the Tc–Tc pairs at 5.25 Å and all at 6.53 Å", "energy_meV_per_magnetic_atom": 0.0}, {"order": "spins opposed in none of the Tc–Tc pairs at 5.25 Å and half at 6.53 Å", "energy_meV_per_magnetic_atom": 0.0}, {"order": "parallel spins", "energy_meV_per_magnetic_atom": 0}, {"order": "spins opposed in 2/3 of the Tc–Tc pairs at 5.25 Å and 1/3 at 6.53 Å", "energy_meV_per_magnetic_atom": 0.1}]}, "structure": {"cell": {"a": 5.249, "c": 11.578}, "sites": [["K", "2b", 0, 0, 0], ["Li", "2c", "1/3", "2/3", 0.25], ["Tc", "2d", "2/3", "1/3", 0.25], ["F", "12i", 0.014, 0.3728, 0.6564]], "relaxed_in": "r²SCAN", "starting_structure": "a calculated one from the Alexandria database"}, "ground_state": {"method": "r²SCAN", "program": "dft", "energy_above_hull_meV_per_atom": 17}, "notes_on_the_results": {"notes": ["By their coarse meshes of k-points, the list's energies can be several meV off.", "The lowest orders that were compared lie within 1 meV per magnetic atom of each other, so in this method the crystal would order only below about 10 K, if at all, unless other pairs of spins couple more strongly.", "The magnetic order is undecided, since the lowest states are too close to rank with confidence. One of them has opposed spins and no net moment, and the values are for another.", "This is the lowest state found from seven collinear starts. The list's distances and energies, per Tc, are from rougher runs with fewer k-points, on the structure relaxed from parallel spins. With the full k-points, and relaxed only where that promised a gain, the best other state lies within 0.1 meV per Tc of it. The list leaves out further states, from +0.1 up.", "Without a U, the gap in r²SCAN of a compound with moments on an open d shell can be several times too narrow."]}}